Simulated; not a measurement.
{"material": "PtSn₂ on InGaP₂(001)", "family": "metallic compounds on III–V and II–VI semiconductors", "design": {"semiconductor": "InGaP2", "face": "(001)", "contact": "PtSn2"}, "name": "PtSn₂ on InGaP₂(001)", "semiconductor": "InGaP2", "semiconductor_face": "(001)", "contact": "PtSn2", "contact_structure": "relaxed from COD 1539835", "contact_space_group": "Fm-3m", "spin": "none, so any magnetic order is left out", "terminating_element": null, "segregated_element": null, "method": "Periodic cells of alternating semiconductor and contact, each with two interfaces and its own orientation of the contact, which takes the strain. The learned potential PET-MAD chose each cell's endings and arrangement. Our DFT code then relaxed all but the semiconductor's middle in r²SCAN (PAW, 480 eV). A barrier joins r²SCAN's Fermi level to the bulk's HSE06 band edges through the electrostatic potential in that middle, with spin–orbit coupling in the valence edge. It and the interface energy are means of the cell's two interfaces. The interface energy is against the bulk semiconductor and the strained contact, whose strain energy is the learned potential's, at the chemical potentials given, which are in the middle of any range that is left free, and against the pure element for any added atoms. That with no reservoir has each cell at the potentials that favour it least, of those that the two crystals allow with the difference between the two mixed elements held as given. A relaxation has settled once its forces are under 0.12 eV/Å and the next step promises under 0.03 eV, or once they are under 0.35 eV/Å and two steps have gained under 0.03 eV.", "check_against_measurements": {"summary": "This method failed its comparison with measurements on such contacts. Against 47 published barriers of cleanly laid contacts on III–V crystals, nearly all pure metals and two on an antimony-covered face, it was 0.30 eV off (root mean square), and 0.19 eV too low on average. The difference between two contacts on one crystal was 0.22 eV off, which is worse than the 0.17 eV of predicting none, though the difference between two semiconductors under one metal did beat that. These compounds, the ordered alloys and interface energies are unchecked. So these values are this method's, and aren't known to be a real contact's.", "properties": {}}, "notes": ["every interface is clean and at 0 K; the search lets the outer 3 to 4 Å of each crystal mix, which for a reactive metal can take up most or all of the contact, as that may be only 11 Å thick", "the search is short and can miss the lowest arrangement, and the barriers have no image lowering or band bending", "the k-mesh is shifted to leave out the zone's centre, so states at a band's very edge aren't sampled; a negative barrier means that the Fermi level lies in the band, and its size is rough", "VASP supplied the band edges' small steps from the k-mesh to the true extrema, and the spin–orbit shift", "the two mixed elements' chemical potentials differ as the energies of formation of InP and GaP do, or as nearly as the contact allows", "InGaP₂ is an ordered crystal, which stands for the alloy with equal parts"], "caution": "Some of these results are doubtful; see the notes after them.", "electron_barrier_eV": 0.97, "hole_barrier_eV": 0.76, "hse06_band_gap_eV": 1.73, "interface_energy_J_per_m2": 0.76, "interface_energy_with_no_reservoir_J_per_m2": 1.0, "values_are": "means over the cells", "cells_without_a_result": 0, "barrier_standard_error_eV": 0.08, "barrier_standard_error_is": "from the 0.14 eV by which such a contact's cells usually scatter", "chemical_potentials_against_the_elements_eV": {"In": -0.35, "Ga": -0.64, "P": -0.35, "Pt": -0.78, "Sn": -0.39}, "cells": [{"contact_face": "(110)", "contact_strains_percent": [7.0, 0.9], "area_angstrom2": 96.1, "formula": "Ga24In31P53Pt22Sn40", "electron_barrier_eV": 0.99, "hole_barrier_eV": 0.75, "interface_energy_J_per_m2": 0.67, "rough_electron_barriers_at_the_semiconductors_upper_and_lower_faces_from_the_field_in_its_middle_eV": [0.87, 1.1], "k_mesh": [4, 2, 1], "largest_force_eV_per_angstrom": 0.071, "relaxation_settled": true, "thickest_mixed_layer_angstrom": 0.1, "contact_atoms": 62, "contact_atoms_over_3.6_angstrom_from_the_semiconductors": 42, "structure_from_the_learned_potential": {"lattice_angstrom": [[8.004, 0.0, 0.0], [0.0, 12.006, 0.0], [1.715, 5.723, 41.475]], "species": ["Sn", "Sn", "Sn", "Pt", "Sn", "Pt", "Sn", "Sn", "Pt", "Sn", "Sn", "Pt", "Pt", "Pt", "Sn", "Sn", "Sn", "Pt", "P", "P", "P", "P", "P", "In", "In", "In", "In", "In", "In", "P", "P", "P", "P", "P", "P", "Ga", "Ga", "Ga", "Ga", "Ga", "Ga", "P", "P", "P", "P", "P", "P", "In", "In", "In", "In", "In", "In", "P", "P", "P", "P", "P", "P", "Ga", "Ga", "Ga", "Ga", "Ga", "Ga", "P", "P", "P", "P", "P", "P", "In", "In", "In", "In", "In", "In", "P", "P", "P", "P", "P", "P", "Ga", "Ga", "Ga", "Ga", "Ga", "Ga", "P", "P", "P", "P", "P", "P", "In", "In", "In", "In", "In", "In", "P", "P", "P", "P", "P", "P", "Ga", "Ga", "Ga", "Ga", "Ga", "Ga", "P", "P", "P", "P", "P", "P", "In", "In", "In", "In", "In", "In", "Pt", "Sn", "Sn", "Sn", "In", "Sn", "Sn", "Pt", "Pt", "Pt", "Pt", "Sn", "Sn", "Pt", "Sn", "Sn", "Sn", "Sn", "Pt", "Pt", "Pt", "Sn", "Sn", "Sn", "Sn", "Sn", "Sn", "Pt", "Pt", "Pt", "Sn", "Sn", "Sn", "Sn", "Sn", "Sn", "Pt", "Pt", "Pt", "Sn", "Sn", "Sn", "Sn", "Sn", "Sn"], "cartesian_positions_angstrom": [[3.852, 5.316, -15.366], [6.309, 7.34, -15.316], [3.284, 11.552, -15.196], [0.697, 0.348, -15.276], [1.101, 9.253, -15.131], [3.721, 8.334, -15.211], [1.051, 3.066, -14.959], [6.143, 1.24, -14.972], [6.402, 4.094, -15.028], [5.283, 9.736, -13.477], [7.971, 5.773, -13.364], [2.462, 4.654, -13.231], [4.519, 0.238, -12.921], [7.667, 8.514, -12.946], [4.621, 3.1, -12.875], [0.322, 11.434, -12.792], [3.424, 7.205, -12.756], [6.835, 3.976, -11.79], [2.516, 11.992, -11.557], [5.781, 8.009, -11.451], [1.476, 8.079, -11.387], [6.27, 0.098, -11.352], [1.208, 3.989, -11.328], [5.978, 5.758, -10.023], [2.018, 1.97, -9.964], [2.112, 10.056, -9.902], [6.196, 2.222, -9.878], [6.025, 10.041, -9.82], [1.746, 5.989, -9.816], [3.929, 5.982, -8.461], [4.073, 2.029, -8.427], [0.07, 10.02, -8.327], [4.032, 10.006, -8.279], [0.103, 1.991, -8.251], [7.821, 6.017, -8.228], [0.024, -0.005, -7.0], [0.002, 4.003, -6.974], [-0.021, 8.028, -7.003], [4.03, 12.052, -7.046], [3.986, 4.005, -7.084], [4.001, 7.965, -7.057], [6.018, 0.003, -5.711], [5.97, 3.996, -5.715], [5.979, 8.007, -5.706], [2.037, 12.01, -5.709], [2.022, 4.009, -5.71], [2.003, 7.992, -5.724], [6.003, 10.005, -4.164], [6.003, 2.001, -4.164], [6.003, 6.003, -4.164], [2.001, 10.005, -4.164], [2.001, 2.001, -4.164], [2.001, 6.003, -4.164], [8.004, 10.005, -2.616], [0.0, 2.001, -2.616], [0.0, 6.003, -2.616], [4.002, 10.005, -2.616], [4.002, 2.001, -2.616], [4.002, 6.003, -2.616], [0.0, 0.0, -1.308], [0.0, 4.002, -1.308], [0.0, 8.004, -1.308], [4.002, 12.006, -1.308], [4.002, 4.002, -1.308], [4.002, 8.004, -1.308], [6.003, 0.0, 0.0], [6.003, 4.002, 0.0], [6.003, 8.004, 0.0], [2.001, 12.006, 0.0], [2.001, 4.002, 0.0], [2.001, 8.004, 0.0], [6.003, 10.005, 1.549], [6.003, 2.001, 1.549], [6.003, 6.003, 1.549], [2.001, 10.005, 1.549], [2.001, 2.001, 1.549], [2.001, 6.003, 1.549], [8.004, 10.005, 3.098], [0.0, 2.001, 3.098], [0.0, 6.003, 3.098], [4.002, 10.005, 3.098], [4.002, 2.001, 3.098], [4.002, 6.003, 3.098], [0.0, 0.0, 4.406], [0.0, 4.002, 4.406], [0.0, 8.004, 4.406], [4.002, 12.006, 4.406], [4.002, 4.002, 4.406], [4.002, 8.004, 4.406], [6.01, -0.012, 5.712], [6.01, 4.0, 5.716], [6.007, 8.003, 5.711], [1.998, 11.996, 5.711], [1.995, 3.994, 5.714], [1.995, 8.004, 5.712], [1.962, 6.001, 7.251], [6.036, 1.991, 7.251], [2.002, 1.989, 7.257], [5.995, 6.007, 7.26], [6.006, 9.998, 7.266], [1.996, 10.002, 7.266], [3.971, 6.006, 8.779], [4.024, 1.976, 8.776], [4.001, 9.996, 8.814], [-0.001, 9.994, 8.834], [0.016, 1.982, 8.842], [7.983, 5.999, 8.844], [3.999, 3.99, 10.03], [3.959, 7.987, 10.107], [4.043, 12.005, 10.107], [8.0, 3.99, 10.143], [7.965, 8.004, 10.155], [0.056, 11.983, 10.154], [2.056, 4.005, 11.402], [5.938, 3.961, 11.409], [5.937, 7.981, 11.436], [2.075, 11.975, 11.448], [6.046, 12.001, 11.47], [1.968, 7.998, 11.481], [2.385, 5.991, 12.996], [2.025, 2.009, 12.974], [5.92, 5.953, 12.983], [5.59, 1.979, 13.009], [5.61, 10.004, 12.967], [2.299, 9.966, 13.057], [4.053, 9.961, 15.186], [6.879, 8.812, 15.291], [4.08, 7.103, 15.282], [3.912, 0.86, 15.279], [1.106, 11.192, 15.306], [1.239, 4.898, 15.382], [6.762, 3.08, 15.391], [6.7, 6.019, 15.503], [1.301, 2.0, 15.501], [2.687, 6.005, 17.465], [5.314, 1.954, 17.477], [2.623, 9.076, 17.402], [5.375, 10.928, 17.418], [7.978, 9.958, 17.571], [5.283, 4.929, 17.543], [2.72, 3.019, 17.554], [7.92, 0.926, 17.583], [0.087, 7.038, 17.607], [6.647, 5.975, 19.725], [1.327, 1.966, 19.737], [3.998, 10.0, 19.666], [6.62, 8.933, 19.764], [1.29, 4.914, 19.682], [3.979, 0.883, 19.682], [3.992, 7.075, 19.656], [6.678, 3.0, 19.723], [1.337, 11.035, 19.742], [2.612, 5.985, 21.855], [5.341, 1.942, 21.89], [8.009, 9.975, 21.98], [2.62, 8.951, 21.853], [5.241, 4.978, 21.879], [7.999, 0.915, 21.98], [-0.0, 7.008, 21.921], [2.729, 3.029, 21.872], [5.378, 11.017, 21.907], [6.555, 6.016, 24.116], [1.396, 2.059, 24.068], [4.048, 9.909, 24.076], [6.695, 8.85, 24.174], [1.222, 4.905, 24.071], [3.979, 0.922, 24.104], [3.894, 7.1, 24.039], [6.622, 3.143, 24.056], [1.428, 10.866, 24.22]]}, "structure_relaxed_in_r2scan": {"lattice_angstrom": [[8.004, 0.0, 0.0], [0.0, 12.006, 0.0], [1.695, 5.739, 41.466]], "species": ["Sn", "Sn", "Sn", "Pt", "Sn", "Pt", "Sn", "Sn", "Pt", "Sn", "Sn", "Pt", "Pt", "Pt", "Sn", "Sn", "Sn", "Pt", "P", "P", "P", "P", "P", "In", "In", "In", "In", "In", "In", "P", "P", "P", "P", "P", "P", "Ga", "Ga", "Ga", "Ga", "Ga", "Ga", "P", "P", "P", "P", "P", "P", "In", "In", "In", "In", "In", "In", "P", "P", "P", "P", "P", "P", "Ga", "Ga", "Ga", "Ga", "Ga", "Ga", "P", "P", "P", "P", "P", "P", "In", "In", "In", "In", "In", "In", "P", "P", "P", "P", "P", "P", "Ga", "Ga", "Ga", "Ga", "Ga", "Ga", "P", "P", "P", "P", "P", "P", "In", "In", "In", "In", "In", "In", "P", "P", "P", "P", "P", "P", "Ga", "Ga", "Ga", "Ga", "Ga", "Ga", "P", "P", "P", "P", "P", "P", "In", "In", "In", "In", "In", "In", "Pt", "Sn", "Sn", "Sn", "In", "Sn", "Sn", "Pt", "Pt", "Pt", "Pt", "Sn", "Sn", "Pt", "Sn", "Sn", "Sn", "Sn", "Pt", "Pt", "Pt", "Sn", "Sn", "Sn", "Sn", "Sn", "Sn", "Pt", "Pt", "Pt", "Sn", "Sn", "Sn", "Sn", "Sn", "Sn", "Pt", "Pt", "Pt", "Sn", "Sn", "Sn", "Sn", "Sn", "Sn"], "cartesian_positions_angstrom": [[3.868, 5.298, -15.39], [6.302, 7.353, -15.298], [3.289, 11.523, -15.208], [0.712, 0.336, -15.286], [1.113, 9.245, -15.142], [3.723, 8.361, -15.231], [1.084, 3.036, -14.951], [6.167, 1.223, -14.981], [6.428, 4.045, -15.02], [5.261, 9.711, -13.423], [8.015, 5.734, -13.4], [2.499, 4.613, -13.259], [4.52, 0.244, -12.959], [7.685, 8.51, -12.971], [4.632, 3.068, -12.89], [0.304, 11.399, -12.796], [3.406, 7.171, -12.784], [6.841, 3.977, -11.796], [2.502, 12.005, -11.574], [5.813, 7.995, -11.43], [1.498, 8.11, -11.398], [6.259, 0.086, -11.354], [1.205, 4.054, -11.323], [6.008, 5.763, -10.002], [1.971, 1.968, -9.981], [2.124, 10.081, -9.907], [6.159, 2.221, -9.891], [6.039, 10.03, -9.823], [1.755, 6.04, -9.823], [3.937, 5.981, -8.472], [4.039, 2.029, -8.444], [0.08, 10.027, -8.336], [4.042, 10.009, -8.288], [0.078, 1.989, -8.265], [7.846, 6.015, -8.22], [0.012, -0.007, -7.0], [-0.0, 3.993, -6.973], [-0.018, 8.038, -7.0], [4.019, 12.056, -7.05], [3.975, 4.001, -7.09], [4.008, 7.964, -7.063], [6.007, 0.006, -5.713], [5.965, 3.996, -5.721], [5.982, 8.01, -5.708], [2.026, 12.011, -5.712], [2.017, 4.008, -5.709], [2.007, 7.993, -5.726], [6.003, 10.005, -4.164], [6.003, 2.001, -4.164], [6.003, 6.003, -4.164], [2.001, 10.005, -4.164], [2.001, 2.001, -4.164], [2.001, 6.003, -4.164], [8.004, 10.005, -2.616], [0.0, 2.001, -2.616], [0.0, 6.003, -2.616], [4.002, 10.005, -2.616], [4.002, 2.001, -2.616], [4.002, 6.003, -2.616], [0.0, 0.0, -1.308], [0.0, 4.002, -1.308], [0.0, 8.004, -1.308], [4.002, 12.006, -1.308], [4.002, 4.002, -1.308], [4.002, 8.004, -1.308], [6.003, 0.0, 0.0], [6.003, 4.002, 0.0], [6.003, 8.004, 0.0], [2.001, 12.006, 0.0], [2.001, 4.002, 0.0], [2.001, 8.004, 0.0], [6.003, 10.005, 1.549], [6.003, 2.001, 1.549], [6.003, 6.003, 1.549], [2.001, 10.005, 1.549], [2.001, 2.001, 1.549], [2.001, 6.003, 1.549], [8.004, 10.005, 3.098], [0.0, 2.001, 3.098], [0.0, 6.003, 3.098], [4.002, 10.005, 3.098], [4.002, 2.001, 3.098], [4.002, 6.003, 3.098], [0.0, 0.0, 4.406], [0.0, 4.002, 4.406], [0.0, 8.004, 4.406], [4.002, 12.006, 4.406], [4.002, 4.002, 4.406], [4.002, 8.004, 4.406], [6.008, -0.012, 5.715], [6.009, 4.003, 5.717], [6.006, 8.005, 5.715], [1.998, 11.997, 5.715], [1.995, 3.993, 5.716], [1.995, 8.008, 5.715], [1.961, 6.001, 7.252], [6.04, 1.993, 7.253], [2.003, 1.989, 7.264], [5.998, 6.007, 7.265], [6.006, 9.998, 7.276], [1.999, 10.003, 7.276], [3.969, 6.008, 8.775], [4.03, 1.98, 8.775], [4.003, 9.998, 8.825], [0.0, 9.996, 8.842], [0.017, 1.983, 8.846], [7.985, 6.004, 8.846], [3.998, 3.993, 10.031], [3.95, 7.981, 10.115], [4.052, 12.013, 10.117], [8.001, 3.992, 10.14], [7.965, 8.007, 10.168], [0.052, 11.983, 10.169], [2.054, 4.005, 11.399], [5.941, 3.968, 11.402], [5.933, 7.99, 11.435], [2.076, 11.98, 11.445], [6.05, 12.008, 11.488], [1.96, 7.996, 11.49], [2.391, 5.984, 12.991], [2.003, 2.007, 12.984], [5.948, 5.962, 12.987], [5.568, 1.995, 13.002], [5.572, 10.004, 12.967], [2.353, 9.978, 13.038], [4.044, 9.972, 15.227], [6.888, 8.813, 15.289], [4.074, 7.125, 15.293], [3.903, 0.842, 15.296], [1.092, 11.197, 15.294], [1.234, 4.881, 15.384], [6.759, 3.11, 15.38], [6.691, 6.021, 15.539], [1.304, 2.007, 15.54], [2.686, 5.988, 17.476], [5.322, 1.97, 17.485], [2.635, 9.063, 17.428], [5.365, 10.951, 17.431], [7.983, 9.965, 17.591], [5.291, 4.908, 17.566], [2.718, 3.029, 17.581], [7.918, 0.908, 17.588], [0.088, 7.051, 17.62], [6.652, 5.978, 19.746], [1.321, 1.952, 19.766], [4.0, 10.006, 19.679], [6.616, 8.917, 19.762], [1.284, 4.898, 19.683], [3.989, 0.856, 19.673], [4.0, 7.101, 19.64], [6.698, 3.018, 19.712], [1.342, 11.069, 19.743], [2.616, 5.983, 21.846], [5.346, 1.966, 21.88], [8.02, 9.976, 21.986], [2.62, 8.927, 21.84], [5.239, 4.941, 21.872], [7.987, 0.884, 21.987], [0.007, 7.04, 21.927], [2.721, 3.055, 21.88], [5.382, 11.053, 21.905], [6.551, 6.01, 24.087], [1.388, 2.04, 24.049], [4.046, 9.893, 24.018], [6.7, 8.842, 24.182], [1.22, 4.885, 24.077], [3.978, 0.918, 24.096], [3.902, 7.109, 24.031], [6.631, 3.165, 24.056], [1.448, 10.884, 24.233]]}}, {"contact_face": "(111)", "contact_strains_percent": [4.8, 0.9], "area_angstrom2": 96.1, "formula": "Ga24In30P48Pt20Sn39", "electron_barrier_eV": 0.89, "hole_barrier_eV": 0.84, "interface_energy_J_per_m2": 0.7, "k_mesh": [4, 2, 1], "largest_force_eV_per_angstrom": 0.055, "relaxation_settled": true, "thickest_mixed_layer_angstrom": 0.3, "contact_atoms": 59, "contact_atoms_over_3.6_angstrom_from_the_semiconductors": 37, "structure_from_the_learned_potential": {"lattice_angstrom": [[-8.004, 0.0, 0.0], [-4.002, -12.006, 0.0], [4.042, 5.275, 39.145]], "species": ["Sn", "Sn", "Sn", "Sn", "Sn", "Pt", "Pt", "Pt", "Pt", "Pt", "In", "Sn", "Sn", "Sn", "In", "In", "In", "In", "In", "In", "P", "P", "P", "P", "P", "P", "Ga", "Ga", "Ga", "Ga", "Ga", "Ga", "P", "P", "P", "P", "P", "P", "In", "In", "In", "In", "In", "In", "P", "P", "P", "P", "P", "P", "Ga", "Ga", "Ga", "Ga", "Ga", "Ga", "P", "P", "P", "P", "P", "P", "In", "In", "In", "In", "In", "In", "P", "P", "P", "P", "P", "P", "Ga", "Ga", "Ga", "Ga", "Ga", "Ga", "P", "P", "P", "P", "P", "P", "In", "In", "In", "In", "In", "In", "P", "P", "P", "P", "P", "P", "Ga", "Ga", "Ga", "Ga", "Ga", "Ga", "P", "P", "P", "P", "P", "P", "Sn", "In", "In", "In", "In", "In", "Sn", "Sn", "Sn", "Sn", "Sn", "Pt", "Pt", "Pt", "Pt", "Pt", "Sn", "Sn", "Sn", "Sn", "Sn", "Sn", "Sn", "Sn", "Sn", "Sn", "Pt", "Pt", "Pt", "Pt", "Pt", "Sn", "Sn", "Sn", "Sn", "Sn", "Sn", "Sn", "Sn", "Sn", "Sn", "Pt", "Pt", "Pt", "Pt", "Pt", "Sn", "Sn", "Sn", "Sn", "Sn"], "cartesian_positions_angstrom": [[-3.58, -2.591, -13.348], [-7.576, -5.32, -13.322], [-7.427, -9.98, -13.294], [-7.73, -0.126, -13.169], [-3.733, -7.756, -13.159], [-10.111, -9.957, -12.623], [-6.281, -2.522, -12.531], [-2.336, -5.279, -12.486], [-6.34, -7.711, -12.193], [-2.322, -0.244, -12.16], [-8.882, -2.984, -11.877], [-4.949, -4.827, -11.765], [-9.004, -7.699, -11.62], [-4.98, -0.195, -11.604], [-5.994, -9.995, -10.357], [-6.067, -2.213, -9.834], [-2.044, -5.691, -9.826], [-10.038, -9.964, -9.859], [-2.088, -1.572, -9.79], [-6.035, -6.508, -9.777], [-4.12, -9.996, -8.457], [-7.916, -9.99, -8.466], [-8.022, -5.946, -8.313], [-4.051, -2.041, -8.298], [-8.043, -1.939, -8.285], [-4.008, -6.074, -8.278], [-8.007, -8.031, -7.064], [-7.996, -3.967, -6.992], [-3.978, -8.069, -7.01], [-4.003, -4.039, -6.996], [-8.016, -11.949, -7.063], [0.007, 0.075, -7.026], [-9.983, -8.03, -5.72], [-1.997, -4.012, -5.708], [-6.003, -8.009, -5.73], [-5.998, -3.994, -5.702], [-9.999, -11.982, -5.728], [-6.012, -12.0, -5.734], [-10.005, -10.005, -4.164], [-2.001, -6.003, -4.164], [-6.003, -10.005, -4.164], [-6.003, -6.003, -4.164], [-6.003, -2.001, -4.164], [-2.001, -2.001, -4.164], [-8.004, -10.005, -2.616], [-8.004, -6.003, -2.616], [-4.002, -10.005, -2.616], [-4.002, -6.003, -2.616], [-4.002, -2.001, -2.616], [-8.004, -2.001, -2.616], [-8.004, -8.004, -1.308], [-8.004, -4.002, -1.308], [-4.002, -8.004, -1.308], [-4.002, -4.002, -1.308], [-8.004, -12.006, -1.308], [0.0, 0.0, -1.308], [-10.005, -8.004, 0.0], [-2.001, -4.002, 0.0], [-6.003, -8.004, 0.0], [-6.003, -4.002, 0.0], [-10.005, -12.006, 0.0], [-6.003, -12.006, 0.0], [-10.005, -10.005, 1.549], [-2.001, -6.003, 1.549], [-6.003, -10.005, 1.549], [-6.003, -6.003, 1.549], [-6.003, -2.001, 1.549], [-2.001, -2.001, 1.549], [-8.004, -10.005, 3.098], [-8.004, -6.003, 3.098], [-4.002, -10.005, 3.098], [-4.002, -6.003, 3.098], [-4.002, -2.001, 3.098], [-8.004, -2.001, 3.098], [-8.004, -8.004, 4.406], [-8.004, -4.002, 4.406], [-4.002, -8.004, 4.406], [-4.002, -4.002, 4.406], [-8.004, -12.006, 4.406], [0.0, 0.0, 4.406], [-10.004, -8.033, 5.712], [-2.002, -4.022, 5.699], [-6.003, -7.997, 5.707], [-6.001, -3.987, 5.718], [-10.002, -12.01, 5.738], [-6.006, -12.003, 5.699], [-2.022, -2.009, 7.22], [-9.999, -6.029, 7.242], [-6.008, -10.0, 7.245], [-5.997, -5.99, 7.254], [-6.002, -2.003, 7.305], [-10.0, -10.011, 7.306], [-8.061, -2.003, 8.8], [-8.004, -5.985, 8.798], [-3.989, -6.047, 8.799], [-4.036, -10.024, 8.829], [-3.965, -2.03, 8.833], [-7.969, -9.977, 8.842], [-8.097, -3.988, 10.106], [-7.965, -12.005, 10.109], [-3.946, -4.071, 10.112], [-0.101, -0.026, 10.128], [-7.947, -7.944, 10.138], [-4.02, -8.03, 10.135], [-6.03, -3.966, 11.289], [-6.04, -0.057, 11.3], [-9.982, -8.082, 11.373], [-5.964, -7.877, 11.542], [-2.003, -4.1, 11.554], [-6.031, -11.998, 11.56], [-5.601, -2.006, 12.839], [-9.642, -10.132, 12.896], [-6.271, -9.896, 13.075], [-2.492, -2.057, 13.075], [-6.012, -5.726, 13.085], [-10.059, -6.247, 13.086], [-3.653, -9.546, 14.929], [-7.607, -2.278, 14.948], [-7.922, -11.747, 14.95], [-3.753, -4.684, 14.98], [-7.758, -7.181, 14.969], [-2.312, -2.328, 15.777], [-6.344, -9.503, 15.822], [-2.387, -7.078, 15.829], [-6.38, -4.776, 15.826], [-10.456, -11.904, 16.052], [-5.109, -11.907, 16.683], [-9.025, -4.723, 16.672], [-5.035, -7.125, 16.69], [-5.046, -2.285, 16.722], [-9.108, -9.495, 16.766], [-10.332, -7.08, 18.603], [-6.322, -4.695, 18.588], [-2.317, -2.304, 18.563], [-10.35, -11.907, 18.73], [-6.343, -9.498, 18.594], [-9.007, -9.475, 19.508], [-5.006, -7.089, 19.459], [-8.99, -4.696, 19.442], [-4.996, -2.314, 19.49], [-5.03, -11.903, 19.473], [-3.666, -4.692, 20.325], [-7.693, -2.304, 20.363], [-7.684, -11.903, 20.35], [-3.702, -9.485, 20.33], [-7.676, -7.094, 20.358], [-8.988, -9.504, 22.255], [-4.95, -7.086, 22.228], [-8.946, -4.689, 22.208], [-4.947, -2.29, 22.247], [-4.98, -11.887, 22.246], [-7.653, -11.912, 23.101], [-3.665, -9.476, 23.075], [-7.64, -7.054, 23.131], [-3.593, -4.698, 23.083], [-7.643, -2.306, 23.144], [-2.268, -7.058, 24.02], [-6.277, -4.684, 23.881], [-2.277, -2.33, 24.027], [-10.359, -11.941, 23.972], [-6.356, -9.436, 23.945]]}, "structure_relaxed_in_r2scan": {"lattice_angstrom": [[-8.004, 0.0, 0.0], [-4.002, -12.006, 0.0], [4.04, 5.304, 39.177]], "species": ["Sn", "Sn", "Sn", "Sn", "Sn", "Pt", "Pt", "Pt", "Pt", "Pt", "In", "Sn", "Sn", "Sn", "In", "In", "In", "In", "In", "In", "P", "P", "P", "P", "P", "P", "Ga", "Ga", "Ga", "Ga", "Ga", "Ga", "P", "P", "P", "P", "P", "P", "In", "In", "In", "In", "In", "In", "P", "P", "P", "P", "P", "P", "Ga", "Ga", "Ga", "Ga", "Ga", "Ga", "P", "P", "P", "P", "P", "P", "In", "In", "In", "In", "In", "In", "P", "P", "P", "P", "P", "P", "Ga", "Ga", "Ga", "Ga", "Ga", "Ga", "P", "P", "P", "P", "P", "P", "In", "In", "In", "In", "In", "In", "P", "P", "P", "P", "P", "P", "Ga", "Ga", "Ga", "Ga", "Ga", "Ga", "P", "P", "P", "P", "P", "P", "Sn", "In", "In", "In", "In", "In", "Sn", "Sn", "Sn", "Sn", "Sn", "Pt", "Pt", "Pt", "Pt", "Pt", "Sn", "Sn", "Sn", "Sn", "Sn", "Sn", "Sn", "Sn", "Sn", "Sn", "Pt", "Pt", "Pt", "Pt", "Pt", "Sn", "Sn", "Sn", "Sn", "Sn", "Sn", "Sn", "Sn", "Sn", "Sn", "Pt", "Pt", "Pt", "Pt", "Pt", "Sn", "Sn", "Sn", "Sn", "Sn"], "cartesian_positions_angstrom": [[-3.56, -2.631, -13.373], [-7.572, -5.348, -13.338], [-7.487, -9.986, -13.322], [-7.735, -0.189, -13.171], [-3.758, -7.765, -13.191], [-10.152, -9.974, -12.604], [-6.286, -2.527, -12.533], [-2.356, -5.364, -12.547], [-6.373, -7.773, -12.201], [-2.336, -0.184, -12.188], [-8.888, -3.083, -11.814], [-4.939, -4.816, -11.751], [-9.036, -7.707, -11.595], [-4.991, -0.209, -11.585], [-5.994, -9.988, -10.376], [-6.07, -2.263, -9.828], [-2.041, -5.618, -9.832], [-10.028, -9.974, -9.827], [-2.057, -1.483, -9.81], [-6.022, -6.551, -9.794], [-4.126, -9.997, -8.459], [-7.898, -9.992, -8.456], [-8.01, -5.945, -8.326], [-4.03, -2.042, -8.32], [-8.046, -1.935, -8.283], [-4.006, -6.067, -8.285], [-8.008, -8.023, -7.068], [-7.996, -3.966, -6.999], [-3.975, -8.067, -7.018], [-4.002, -4.039, -7.004], [-8.017, -11.966, -7.068], [0.009, 0.073, -7.025], [-9.984, -8.027, -5.72], [-1.999, -4.012, -5.709], [-6.002, -8.003, -5.731], [-5.999, -3.989, -5.704], [-9.999, -11.98, -5.725], [-6.013, -12.002, -5.731], [-10.005, -10.005, -4.164], [-2.001, -6.003, -4.164], [-6.003, -10.005, -4.164], [-6.003, -6.003, -4.164], [-6.003, -2.001, -4.164], [-2.001, -2.001, -4.164], [-8.004, -10.005, -2.616], [-8.004, -6.003, -2.616], [-4.002, -10.005, -2.616], [-4.002, -6.003, -2.616], [-4.002, -2.001, -2.616], [-8.004, -2.001, -2.616], [-8.004, -8.004, -1.308], [-8.004, -4.002, -1.308], [-4.002, -8.004, -1.308], [-4.002, -4.002, -1.308], [-8.004, -12.006, -1.308], [0.0, 0.0, -1.308], [-10.005, -8.004, 0.0], [-2.001, -4.002, 0.0], [-6.003, -8.004, 0.0], [-6.003, -4.002, 0.0], [-10.005, -12.006, 0.0], [-6.003, -12.006, 0.0], [-10.005, -10.005, 1.549], [-2.001, -6.003, 1.549], [-6.003, -10.005, 1.549], [-6.003, -6.003, 1.549], [-6.003, -2.001, 1.549], [-2.001, -2.001, 1.549], [-8.004, -10.005, 3.098], [-8.004, -6.003, 3.098], [-4.002, -10.005, 3.098], [-4.002, -6.003, 3.098], [-4.002, -2.001, 3.098], [-8.004, -2.001, 3.098], [-8.004, -8.004, 4.406], [-8.004, -4.002, 4.406], [-4.002, -8.004, 4.406], [-4.002, -4.002, 4.406], [-8.004, -12.006, 4.406], [0.0, 0.0, 4.406], [-10.006, -8.035, 5.714], [-2.005, -4.02, 5.7], [-6.006, -7.994, 5.708], [-6.002, -3.984, 5.719], [-10.002, -12.009, 5.738], [-6.008, -12.002, 5.7], [-2.028, -2.009, 7.222], [-10.006, -6.03, 7.243], [-6.013, -10.0, 7.245], [-6.004, -5.988, 7.258], [-6.002, -2.001, 7.313], [-10.003, -10.013, 7.312], [-8.069, -2.0, 8.793], [-8.015, -5.982, 8.793], [-3.996, -6.042, 8.794], [-4.044, -10.028, 8.823], [-3.965, -2.027, 8.842], [-7.97, -9.974, 8.845], [-8.106, -3.985, 10.102], [-7.97, -12.0, 10.129], [-3.947, -4.074, 10.125], [-0.113, -0.026, 10.129], [-7.949, -7.936, 10.144], [-4.018, -8.032, 10.125], [-6.048, -3.959, 11.281], [-6.061, -0.044, 11.299], [-9.989, -8.085, 11.366], [-5.958, -7.857, 11.533], [-2.004, -4.095, 11.564], [-6.032, -11.994, 11.583], [-5.626, -2.0, 12.827], [-9.676, -10.126, 12.903], [-6.187, -9.862, 13.095], [-2.473, -2.06, 13.117], [-6.013, -5.706, 13.098], [-10.067, -6.259, 13.096], [-3.624, -9.53, 14.963], [-7.591, -2.312, 14.956], [-7.927, -11.72, 14.901], [-3.742, -4.693, 14.981], [-7.759, -7.19, 14.946], [-2.256, -2.39, 15.812], [-6.33, -9.486, 15.836], [-2.367, -7.078, 15.873], [-6.361, -4.778, 15.849], [-10.466, -11.917, 16.042], [-5.107, -11.922, 16.656], [-8.994, -4.736, 16.684], [-5.023, -7.12, 16.702], [-5.018, -2.272, 16.718], [-9.07, -9.499, 16.765], [-10.33, -7.091, 18.601], [-6.306, -4.717, 18.573], [-2.297, -2.338, 18.546], [-10.33, -11.918, 18.698], [-6.31, -9.5, 18.568], [-8.988, -9.477, 19.489], [-4.995, -7.064, 19.472], [-8.967, -4.737, 19.441], [-4.998, -2.323, 19.481], [-4.998, -11.904, 19.448], [-3.664, -4.676, 20.352], [-7.692, -2.314, 20.356], [-7.672, -11.889, 20.361], [-3.693, -9.474, 20.339], [-7.671, -7.096, 20.369], [-8.975, -9.512, 22.232], [-4.952, -7.091, 22.235], [-8.945, -4.705, 22.194], [-4.954, -2.282, 22.237], [-4.951, -11.892, 22.215], [-7.622, -11.882, 23.121], [-3.669, -9.488, 23.083], [-7.658, -7.045, 23.135], [-3.609, -4.688, 23.114], [-7.679, -2.336, 23.122], [-2.282, -7.037, 24.067], [-6.305, -4.675, 23.929], [-2.297, -2.313, 24.064], [-10.374, -11.963, 23.972], [-6.376, -9.404, 23.988]]}}, {"contact_face": "(100)", "contact_strains_percent": [-2.4, -2.4], "area_angstrom2": 80.1, "formula": "Ga18In20P38Pt20Sn32", "electron_barrier_eV": 1.03, "hole_barrier_eV": 0.7, "interface_energy_J_per_m2": 0.91, "rough_electron_barriers_at_the_semiconductors_upper_and_lower_faces_from_the_field_in_its_middle_eV": [0.89, 1.18], "k_mesh": [4, 4, 1], "largest_force_eV_per_angstrom": 0.046, "relaxation_settled": true, "thickest_mixed_layer_angstrom": 0.0, "contact_atoms": 52, "contact_atoms_over_3.6_angstrom_from_the_semiconductors": 32, "structure_from_the_learned_potential": {"lattice_angstrom": [[4.002, 8.004, 0.0], [-8.004, 4.002, 0.0], [0.158, 2.193, 36.056]], "species": ["Sn", "Sn", "Sn", "Sn", "Sn", "Sn", "Sn", "Sn", "Pt", "Pt", "Pt", "Pt", "P", "P", "P", "In", "In", "In", "In", "In", "P", "P", "P", "P", "P", "Ga", "Ga", "Ga", "Ga", "Ga", "P", "P", "P", "P", "P", "In", "In", "In", "In", "In", "P", "P", "P", "P", "P", "Ga", "Ga", "Ga", "Ga", "Ga", "P", "P", "P", "P", "P", "In", "In", "In", "In", "In", "P", "P", "P", "P", "P", "Ga", "Ga", "Ga", "Ga", "Ga", "P", "P", "P", "P", "P", "In", "In", "In", "In", "In", "P", "P", "P", "P", "P", "Ga", "Ga", "Ga", "Pt", "Pt", "Pt", "Pt", "Sn", "Sn", "Sn", "Sn", "Sn", "Sn", "Sn", "Sn", "Pt", "Pt", "Pt", "Pt", "Sn", "Sn", "Sn", "Sn", "Sn", "Sn", "Sn", "Sn", "Pt", "Pt", "Pt", "Pt", "Sn", "Sn", "Sn", "Sn", "Sn", "Sn", "Sn", "Sn", "Pt", "Pt", "Pt", "Pt"], "cartesian_positions_angstrom": [[-4.745, 9.028, -13.852], [2.062, 8.094, -13.865], [-3.022, 3.182, -13.836], [0.114, 4.104, -13.56], [-1.912, 10.08, -13.586], [-3.925, 6.087, -13.535], [-6.93, 5.08, -13.512], [-0.866, 7.085, -13.408], [-1.142, 2.138, -12.287], [1.414, 6.042, -12.262], [-4.922, 4.041, -11.999], [-2.936, 8.097, -11.964], [2.834, 7.88, -11.218], [-5.25, 8.188, -11.163], [-2.641, 3.848, -11.136], [-2.08, 10.13, -10.232], [-5.899, 5.791, -10.113], [-2.132, 6.263, -10.093], [-2.049, 1.804, -9.618], [1.993, 6.012, -9.491], [0.13, 2.0, -8.38], [-0.19, 6.026, -8.338], [-0.183, 9.936, -8.348], [-4.016, 6.013, -8.342], [-3.846, 10.073, -8.27], [-3.992, 3.988, -7.08], [-3.99, 8.005, -7.037], [0.068, 0.048, -6.989], [-0.01, 3.992, -7.051], [-0.068, 8.004, -6.991], [-5.952, 4.012, -5.688], [1.997, 4.019, -5.733], [2.001, 8.009, -5.733], [-2.003, 3.982, -5.733], [-2.031, 7.993, -5.67], [-2.001, 10.005, -4.164], [-6.003, 6.003, -4.164], [2.001, 6.003, -4.164], [-2.001, 2.001, -4.164], [-2.001, 6.003, -4.164], [0.0, 10.005, -2.616], [-4.002, 6.003, -2.616], [-4.002, 10.005, -2.616], [0.0, 2.001, -2.616], [0.0, 6.003, -2.616], [-4.002, 4.002, -1.308], [-4.002, 8.004, -1.308], [0.0, 0.0, -1.308], [0.0, 4.002, -1.308], [0.0, 8.004, -1.308], [-6.003, 4.002, 0.0], [2.001, 4.002, 0.0], [2.001, 8.004, 0.0], [-2.001, 4.002, 0.0], [-2.001, 8.004, 0.0], [-2.001, 10.005, 1.549], [-6.003, 6.003, 1.549], [2.001, 6.003, 1.549], [-2.001, 2.001, 1.549], [-2.001, 6.003, 1.549], [0.0, 10.005, 3.098], [-4.002, 6.003, 3.098], [-4.002, 10.005, 3.098], [0.0, 2.001, 3.098], [0.0, 6.003, 3.098], [-4.002, 4.002, 4.406], [-4.002, 8.004, 4.406], [0.0, 0.0, 4.406], [0.0, 4.002, 4.406], [0.0, 8.004, 4.406], [-5.995, 4.064, 5.752], [2.002, 4.059, 5.715], [2.012, 7.98, 5.76], [-2.016, 3.93, 5.63], [-1.995, 7.958, 5.715], [-2.089, 5.868, 7.182], [-1.94, 9.992, 7.228], [-1.906, 2.023, 7.266], [-6.141, 6.124, 7.312], [1.961, 6.003, 7.387], [-4.085, 5.992, 8.779], [-0.152, 5.772, 8.811], [-3.883, 9.957, 8.878], [0.212, 9.872, 8.972], [-0.058, 2.346, 9.004], [-0.88, 7.823, 9.716], [-4.717, 3.892, 9.829], [3.485, 8.19, 9.843], [-3.351, 7.9, 9.971], [-0.41, 4.224, 10.579], [-2.72, 10.7, 11.014], [1.21, 8.538, 10.982], [-2.703, 5.693, 11.514], [1.427, 3.306, 12.353], [0.254, 6.303, 12.346], [-1.7, 2.633, 12.426], [-5.465, 4.541, 12.561], [-3.722, 8.539, 12.524], [-0.756, 9.432, 12.557], [3.19, 7.55, 12.594], [-1.762, 7.334, 14.046], [2.224, 5.413, 14.12], [-3.746, 3.274, 14.26], [0.267, 1.435, 14.188], [-0.775, 9.291, 15.804], [-3.75, 8.339, 15.764], [3.256, 7.365, 15.803], [0.212, 6.357, 15.737], [-2.742, 5.358, 15.639], [-5.76, 4.336, 15.814], [1.271, 3.395, 15.746], [-1.743, 2.343, 15.801], [-0.733, 4.367, 17.402], [-4.739, 6.349, 17.405], [1.223, 8.31, 17.446], [-2.753, 10.306, 17.449], [0.248, 6.321, 19.156], [-2.744, 5.344, 19.008], [-3.746, 8.314, 19.137], [1.259, 3.333, 19.073], [-1.754, 2.339, 19.013], [-0.763, 9.312, 19.131], [-5.754, 4.334, 19.067], [3.236, 7.304, 19.057], [0.284, 1.341, 20.696], [-3.809, 3.307, 20.71], [2.244, 5.252, 20.771], [-1.73, 7.373, 20.798]]}, "structure_relaxed_in_r2scan": {"lattice_angstrom": [[4.002, 8.004, 0.0], [-8.004, 4.002, 0.0], [0.185, 2.215, 36.126]], "species": ["Sn", "Sn", "Sn", "Sn", "Sn", "Sn", "Sn", "Sn", "Pt", "Pt", "Pt", "Pt", "P", "P", "P", "In", "In", "In", "In", "In", "P", "P", "P", "P", "P", "Ga", "Ga", "Ga", "Ga", "Ga", "P", "P", "P", "P", "P", "In", "In", "In", "In", "In", "P", "P", "P", "P", "P", "Ga", "Ga", "Ga", "Ga", "Ga", "P", "P", "P", "P", "P", "In", "In", "In", "In", "In", "P", "P", "P", "P", "P", "Ga", "Ga", "Ga", "Ga", "Ga", "P", "P", "P", "P", "P", "In", "In", "In", "In", "In", "P", "P", "P", "P", "P", "Ga", "Ga", "Ga", "Pt", "Pt", "Pt", "Pt", "Sn", "Sn", "Sn", "Sn", "Sn", "Sn", "Sn", "Sn", "Pt", "Pt", "Pt", "Pt", "Sn", "Sn", "Sn", "Sn", "Sn", "Sn", "Sn", "Sn", "Pt", "Pt", "Pt", "Pt", "Sn", "Sn", "Sn", "Sn", "Sn", "Sn", "Sn", "Sn", "Pt", "Pt", "Pt", "Pt"], "cartesian_positions_angstrom": [[-4.76, 9.047, -13.832], [2.059, 8.124, -13.859], [-3.058, 3.174, -13.823], [0.103, 4.123, -13.587], [-1.937, 10.09, -13.612], [-3.932, 6.085, -13.557], [-6.943, 5.102, -13.489], [-0.876, 7.11, -13.418], [-1.156, 2.175, -12.263], [1.383, 6.068, -12.261], [-4.937, 4.019, -11.987], [-2.941, 8.109, -11.977], [2.779, 7.897, -11.212], [-5.265, 8.18, -11.151], [-2.663, 3.835, -11.116], [-2.04, 10.103, -10.226], [-5.898, 5.781, -10.105], [-2.115, 6.257, -10.122], [-2.052, 1.813, -9.591], [2.018, 5.99, -9.483], [0.136, 2.001, -8.375], [-0.18, 6.012, -8.357], [-0.185, 9.93, -8.327], [-3.996, 6.008, -8.358], [-3.821, 10.068, -8.27], [-3.987, 3.993, -7.075], [-3.992, 7.998, -7.043], [0.067, 0.043, -6.986], [-0.01, 3.993, -7.05], [-0.06, 7.982, -6.989], [-5.951, 4.012, -5.691], [1.996, 4.019, -5.736], [2.003, 8.007, -5.736], [-2.001, 3.984, -5.732], [-2.032, 7.992, -5.678], [-2.001, 10.005, -4.164], [-6.003, 6.003, -4.164], [2.001, 6.003, -4.164], [-2.001, 2.001, -4.164], [-2.001, 6.003, -4.164], [0.0, 10.005, -2.616], [-4.002, 6.003, -2.616], [-4.002, 10.005, -2.616], [0.0, 2.001, -2.616], [0.0, 6.003, -2.616], [-4.002, 4.002, -1.308], [-4.002, 8.004, -1.308], [0.0, 0.0, -1.308], [0.0, 4.002, -1.308], [0.0, 8.004, -1.308], [-6.003, 4.002, 0.0], [2.001, 4.002, 0.0], [2.001, 8.004, 0.0], [-2.001, 4.002, 0.0], [-2.001, 8.004, 0.0], [-2.001, 10.005, 1.549], [-6.003, 6.003, 1.549], [2.001, 6.003, 1.549], [-2.001, 2.001, 1.549], [-2.001, 6.003, 1.549], [0.0, 10.005, 3.098], [-4.002, 6.003, 3.098], [-4.002, 10.005, 3.098], [0.0, 2.001, 3.098], [0.0, 6.003, 3.098], [-4.002, 4.002, 4.406], [-4.002, 8.004, 4.406], [0.0, 0.0, 4.406], [0.0, 4.002, 4.406], [0.0, 8.004, 4.406], [-6.016, 4.103, 5.712], [1.997, 4.057, 5.737], [2.014, 7.969, 5.758], [-2.006, 3.957, 5.649], [-2.01, 7.954, 5.696], [-2.056, 5.902, 7.213], [-2.039, 10.028, 7.113], [-1.918, 2.017, 7.24], [-6.179, 6.108, 7.331], [1.931, 5.999, 7.408], [-4.084, 5.984, 8.76], [-0.147, 5.835, 8.884], [-3.879, 9.954, 8.871], [0.013, 9.94, 8.674], [-0.108, 2.268, 9.032], [-0.777, 7.956, 9.77], [-4.698, 3.867, 9.777], [3.475, 8.101, 9.856], [-3.312, 7.895, 9.937], [-0.474, 4.17, 10.58], [-2.634, 10.586, 11.021], [1.315, 8.39, 11.194], [-2.686, 5.626, 11.369], [1.461, 3.282, 12.285], [0.21, 6.227, 12.457], [-1.664, 2.578, 12.485], [-5.424, 4.516, 12.536], [-3.683, 8.404, 12.555], [-0.734, 9.406, 12.584], [3.347, 7.446, 12.645], [-1.731, 7.376, 14.178], [2.269, 5.435, 14.183], [-3.71, 3.261, 14.285], [0.298, 1.437, 14.207], [-0.73, 9.324, 15.892], [-3.728, 8.359, 15.834], [3.296, 7.383, 15.853], [0.255, 6.377, 15.804], [-2.714, 5.346, 15.674], [-5.719, 4.347, 15.84], [1.297, 3.406, 15.762], [-1.707, 2.356, 15.841], [-0.709, 4.385, 17.455], [-4.73, 6.361, 17.454], [1.264, 8.316, 17.522], [-2.715, 10.335, 17.515], [0.276, 6.332, 19.212], [-2.731, 5.354, 19.053], [-3.73, 8.333, 19.173], [1.29, 3.367, 19.138], [-1.728, 2.356, 19.077], [-0.747, 9.314, 19.206], [-5.737, 4.359, 19.137], [3.277, 7.335, 19.13], [0.302, 1.408, 20.752], [-3.778, 3.311, 20.746], [2.286, 5.292, 20.812], [-1.737, 7.36, 20.828]]}}], "notes_on_the_results": {"notes": ["the search could add or remove atoms at the chemical potentials given, as if from a reservoir, and the interface energy includes what that gained; had the two crystals been their only source, with pure elements left over or the alloy's proportions shifted, the same cells would give 1.00 J/m², or less if those elements reacted in turn", "along (001) this ordered alloy is a stack of pure planes, and the search tried only three of each face's four endings, so which parent compound's layer meets the contact, and a surplus of up to a plane, may come from that limit or from only a slight preference"]}, "run_times": ["structure search with the learned potential PET-MAD, 3 runs (128 to 170 atoms): 361 to 684 s each on 16 vCPUs (AMD EPYC, Intel Xeon).", "r²SCAN relaxation in our DFT code, 3 runs (128 to 170 atoms): 187 to 404 s each on 16 vCPUs (AMD EPYC, Intel Xeon).", "r²SCAN single point in our DFT code (170 atoms): 526 s on 60 vCPUs (Intel Xeon).", "r²SCAN single point in our DFT code, 2 runs (128 to 161 atoms): 203 to 331 s each on 16 vCPUs (AMD EPYC, Intel Xeon)."]}